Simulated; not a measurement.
{"formula": "Sr2Ag4AuGa3", "space_group": "P-4m2", "property": "relaxed structure and formation energy", "method": {"name": "r²SCAN", "program": "dft", "known_error": "On alloys and other crystals with few anions or none in our tests, it missed measured formation enthalpies by 0.05 eV per atom and volumes by 1.5% on average. Its competing phases and elements may have used any of our builds. Put on one zero, their energies agreed within 0.13 meV per atom in nine of ten, but about one magnetic run in fifty ended in another state."}, "notes": ["The values with spin–orbit coupling rest on a further run, with no atom moved. All the others leave it out.", "The hull is built from a list of measured and predicted phases of these elements, in the same method. Most of those were relaxed by a learned potential and then loosely by DFT, which in a few left the potential's cell as it was.", "In our tests the cohesive energies of 22 transition metals missed by 0.4 eV per atom on average, and a compound carries its elements' errors in proportion.", "The states at the Fermi level are averaged over about 0.1 eV.", "A label such as Ag1 counts that element's sites, in the structure's order.", "The formation energy is relative to fcc Sr (ferromagnetic in r²SCAN, unlike the real metal; the moments lower that metal by about 8 meV per Sr atom), fcc Ag, fcc Au and α-Ga.", "Our list of phases has no other structure of this formula, so none was compared."], "structure": {"cell": {"a": 4.517, "c": 10.88}, "sites": [["Sr", "2g", 0, 0.5, 0.2544], ["Ag", "1a", 0, 0, 0], ["Ag", "1b", 0.5, 0.5, 0], ["Ag", "2g", 0, 0.5, 0.6422], ["Au", "1c", 0.5, 0.5, 0.5], ["Ga", "1d", 0, 0, 0.5], ["Ga", "2g", 0, 0.5, 0.8781]], "relaxed_in": "r²SCAN", "before_relaxation": {"source": "a calculated one from the Alexandria database", "space_group": "P-4m2", "cell": {"a": 4.34, "c": 12.015}, "sites": [["Sr", "2g", 0, 0.5, 0.249], ["Ag", "1a", 0, 0, 0], ["Ag", "1b", 0.5, 0.5, 0], ["Ag", "2g", 0, 0.5, 0.6479], ["Au", "1c", 0.5, 0.5, 0.5], ["Ga", "1d", 0, 0, 0.5], ["Ga", "2g", 0, 0.5, 0.8664]]}}, "values": {"formation_energy_eV_per_atom": -0.314, "energy_above_hull_meV_per_atom": 90, "cohesive_energy_eV_per_atom": 3.01, "band_gap_eV": 0.0, "states_at_fermi_level_per_eV_per_atom": 0.43, "unenhanced_sommerfeld_coefficient_mJ_per_K2_per_mol_of_atoms": 1.02, "density_g_per_cm3": 7.58, "volume_Å3_per_atom": 22.2, "magnetic_order": "none", "formation_energy_with_spin_orbit_eV_per_atom": -0.313, "band_gap_with_spin_orbit_eV": 0.0, "states_at_fermi_level_with_spin_orbit_per_eV_per_atom": 0.44, "dimensions_of_bonding": 3, "is_polar": false, "nearest_neighbours_Å": {"Ag–Ga": 2.57, "Ag–Au": 2.74, "Sr–Ag": 3.39}, "neighbours": {"Sr": "8 Ag (4 at 3.39 and 4 at 3.57 Å), 2 Au at 3.50 Å and 6 Ga at 3.50 Å", "Ag1 and Ag2": "4 Ga at 2.62 Å, 4 Ag at 3.19 Å and 4 Sr at 3.57 Å [distorted cuboctahedron]", "Ag3": "3 Ga (1 at 2.57 and 2 at 2.74 Å), 2 Au at 2.74 Å and 4 Sr at 3.39 Å", "Au": "4 Ag at 2.74 Å, 4 Ga at 3.19 Å and 4 Sr at 3.50 Å [distorted cuboctahedron]", "Ga1": "4 Ag at 2.74 Å, 4 Au at 3.19 Å and 4 Sr at 3.50 Å [distorted cuboctahedron]", "Ga2": "5 Ag (1 at 2.57 and 4 at 2.62 Å) and 4 Sr at 3.50 Å"}, "lowest_mixture_of_other_formulas": [{"formula": "SrAg5", "space_group": "P6/mmm", "share_of_atoms": 0.48, "formation_energy_eV_per_atom": -0.181, "structure_is_from": "the Materials Project"}, {"formula": "SrAuGa3", "space_group": "Cmcm", "share_of_atoms": 0.4, "formation_energy_eV_per_atom": -0.593, "structure_is_by_analogy": true}, {"formula": "SrGa2", "space_group": "P6/mmm", "share_of_atoms": 0.06, "formation_energy_eV_per_atom": -0.602, "structure_is_from": "the Materials Project"}, {"formula": "SrAuGa", "space_group": "Imm2", "share_of_atoms": 0.06, "formation_energy_eV_per_atom": -0.726, "structure_is_from": "OQMD"}], "energy_above_that_mixture_meV_per_atom": 90}, "notes_on_the_results": {"notes": ["DFT reaches this structure both by itself and after a learned potential has taken the relaxation's first steps. No distortion of lower symmetry was looked for, except any that an order of spins or orbitals brings, so the crystal may be unstable against one.", "No lower state came from starting with parallel or opposed spins."]}, "run_times": {"relaxation_and_ground_state": ["The learned potential PET-MAD, first guess at the structure, which DFT may not use (10 atoms): 16 s on 4 vCPUs (AMD EPYC).", "r²SCAN single point, 11 runs: from 20 s (10 atoms, 144 k-points, light settings) to 1.7 min (20 atoms, 72 k-points, spin-polarised, light settings) on 4 vCPUs (Intel Xeon), summing to 8.7 min.", "r²SCAN single point (20 atoms, 72 k-points, spin-polarised, light settings): 71 s on 16 vCPUs (Intel Xeon).", "r²SCAN relaxation, 3 runs (10 atoms): from 14 s (192 k-points, 5 steps) to 21 s (196 k-points, 7 steps) on 16 vCPUs (Intel Xeon), summing to 55 s.", "r²SCAN relaxation (10 atoms, 72 k-points, 8 steps): 41 s on 4 vCPUs (Intel Xeon).", "r²SCAN single point with band energies (10 atoms, 196 k-points, bands at 121 k-points): 22 s on 16 vCPUs (Intel Xeon).", "r²SCAN single point with density of states (10 atoms, 147 k-points, 1,176-point k-mesh for the density of states): 23 s on 16 vCPUs (Intel Xeon).", "r²SCAN+SOC single point with density of states (10 atoms, 147 k-points, 1,176-point k-mesh for the density of states): 75 s on 16 vCPUs (Intel Xeon).", "Together these used 1.7 vCPU-hours."]}}